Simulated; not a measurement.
{"step": "Me-amd* + O* → CH3NC(CH3)NCH2* + OH*", "abbreviations": {"Me-amd": "N,N'-dimethylacetamidinate, C4H9N2"}, "face": "Ru(0001)", "about": "Part of a network of reactions for the thermal atomic layer deposition of Ru on itself. The slab was cut from the crystal at rev-vdW-DF2's lattice (a = 2.711, c = 4.276 Å), and is 6.4 Å thick, with its lowest 50% of atoms held. In rev-vdW-DF2's tests of this slab with Cl, CO and an adatom, a finer k-mesh than the energies' moved an energy of adsorption by up to 0.01 eV (0.5%), a wider cell (where the site was the same) by 0.01 eV (0.6%), and more held layers by 0.07 eV (3.3%), where the percentages are of those energies' mean size.", "method": "Plane-wave PAW DFT in our DFT code. rev-vdW-DF2 made the structures and vibrations, from starts that learned potentials proposed, and r²SCAN+rVV10, optB88-vdW and RPBE are single points on those structures. optB88-vdW is close kin to rev-vdW-DF2, so their agreement shows little, and RPBE has no dispersion, so it binds large fragments too weakly. A star marks what is adsorbed. Each fragment is alone in its cell on a clean face, where a film that grows is crowded and rough. Energies are electronic, with no zero-point energy unless they say so. The slab is Ru64, with its lowest 32 atoms held, in a cell of 1.02 nm² by 25 Å, with a dipole correction. Its k-mesh is 2×2 shifted for structures and 3×3 shifted for energies, which are extrapolated from a Gaussian smearing of 0.2 eV. Each energy had a search for lower electronic states. rev-vdW-DF2's also tested for a magnet, and the other methods have spin only where it found one. Wavenumbers are with the slab held still, so by the reduced mass the stretch of a bond to one of its atoms is too low, by up to about half where that atom is much the lighter. Reactants and products are each at their lowest found, and apart, from runs that aren't among those timed here. Atoms count as bonded within 1.22 times the sum of their covalent radii plus 0.1 Å, and hollows of different stacking aren't told apart.", "search": "The learned potential PET-MAD began 18 scans and 40 guesses with the bonds half made, and refined the lowest, which it also tried at 24 other places. Another learned potential climbed from 32 copies of the lowest tops. DFT tried 3 of the lowest paths, and a lower one may exist. Moves between sites and conformers are taken to be faster than the step. One calculator jumped between all these structures, which is the likely cause of any warning on its trajectory's energy.", "known_errors": ["Against 15 barriers of small molecules on Ru, Rh, Ir and NiAl, derived from measurements (three are those of functionals that match molecular beams, one of them RPBE), the mean absolute error was 0.41 eV (46% of the mean size) in rev-vdW-DF2, 0.50 (55%) in r²SCAN+rVV10, 0.35 (39%) in optB88-vdW and 0.16 (18%) in RPBE. On average rev-vdW-DF2 put the 7 from the gas 0.56 eV (77%) too low, the 5 splittings on the surface 0.29 eV (31%) too low and the 3 recombinations 0.28 eV (22%) too high. In rev-vdW-DF2, 29 differences between them of over 0.2 eV (0.87 on average) were 58% off, and 86% had the right sign. So rev-vdW-DF2 missed our pass mark (0.2 eV and 25%, with differences under 50% off and 85% right in sign). RPBE met it. Trends between faces are barely tested. No measured case had a halogen, a precursor or a large ligand, or was on Mo or a silicide.", "A random 162 steps were searched again on PET-MAD alone, about three times as hard and from another seed. In rev-vdW-DF2 its top was over 0.1 eV lower (about 14% of a typical barrier) in 24, and that much higher in 11. Only 10 of the lower ones were converged saddles that lead to the products, and those were at most 0.5 eV lower.", "As a test of the program alone, VASP made r²SCAN+rVV10 single points on the same structures for 1099 steps of smaller fragments without spin. Its barriers differed from our DFT code's by a mean 0.004 eV (0.6% of their mean size), and by at most 0.03."], "outcome": "The top is a saddle that was converged on DFT's forces, with a negative curvature along its mode. DFT relaxations from its two sides gave the structures before and after it. Those could stop at 0.05 eV/Å, so either may be a shelf and no true minimum.", "top_above_the_reactants_eV": {"rev-vdW-DF2": 1.34, "r²SCAN+rVV10": 1.42, "optB88-vdW": 1.42, "RPBE": 1.41, "range": "0.08 eV, 6% of their mean size (0.08 eV without RPBE)"}, "reaction_energy_eV": {"rev-vdW-DF2": 0.31, "r²SCAN+rVV10": 0.38, "optB88-vdW": 0.36, "RPBE": 0.35, "range": "0.07 eV, 20% of their mean size (0.07 eV without RPBE)", "signs": "agree"}, "rates": {"about": "By transition-state theory, at kT/h over the highest in free energy of the top and the two sides, with no tunnelling, diffusion or count of equivalent paths. Where two fragments meet, a constant is per site, and is to be multiplied by both coverages. The adsorbate's atoms vibrate harmonically on a rigid slab, with imaginary modes and those under 50 cm⁻¹ raised to that, which understates the entropy of what is loosely bound.", "°C": [200, 300, 400], "forward": {"rev-vdW-DF2_zero_point_change_to_the_top_eV": -0.15, "rev-vdW-DF2_prefactor_over_the_top_at_300_°C_per_s": "9.2e+12", "log10_rate_constant_per_s": {"rev-vdW-DF2": [0.2, 2.5, 4.1], "r²SCAN+rVV10": [-0.6, 1.8, 3.5], "optB88-vdW": [-0.6, 1.8, 3.5], "RPBE": [-0.5, 1.9, 3.6], "range": [0.8, 0.7, 0.6], "range_without_RPBE": [0.8, 0.7, 0.6]}}, "backward": {"rev-vdW-DF2_zero_point_change_to_the_top_eV": -0.1, "rev-vdW-DF2_prefactor_over_the_top_at_300_°C_per_s": "4.3e+12", "log10_rate_constant_per_s": {"rev-vdW-DF2": [2.8, 4.5, 5.7], "r²SCAN+rVV10": [2.7, 4.4, 5.6], "optB88-vdW": [2.4, 4.2, 5.5], "RPBE": [2.4, 4.2, 5.4], "range": [0.4, 0.3, 0.3], "range_without_RPBE": [0.4, 0.3, 0.2]}}}, "in_rev-vdW-DF2": {"apart": {"Me-amd*": "N to 2 Ru; N to 1 Ru", "O*": "O to 3 Ru", "CH3NC(CH3)NCH2*": "C to 1 Ru; N to 2 Ru; N to 1 Ru", "OH*": "O to 3 Ru"}, "along_the_path": {"before": {"eV_against_the_top_on_the_structures_mesh": -1.16, "parting_C1–H4_Å": 1.1, "forming_H4–O16_Å": 2.29, "bonded": "N to 2 Ru; N to 1 Ru; O to 3 Ru"}, "top": {"eV_against_the_top_on_the_structures_mesh": 0.0, "parting_C1–H4_Å": 1.45, "forming_H4–O16_Å": 1.26, "bonded": "C to 1 Ru; H to 1 Ru; N to 2 Ru; N to 1 Ru; O to 3 Ru"}, "after": {"eV_against_the_top_on_the_structures_mesh": -0.93, "parting_C1–H4_Å": 3.91, "forming_H4–O16_Å": 0.97, "bonded": "C to 1 Ru; N to 2 Ru; N to 1 Ru; O to 3 Ru"}}, "at_the_top": {"bonds_to_the_slab_Å": {"C1–Ru(s)": [2.35], "H4–Ru(s)": [1.85], "N5–Ru(s)": [2.17, 2.19], "N11–Ru(s)": [2.1], "O16–Ru(s)": [2.04, 2.04, 2.25]}, "own_bonds_Å": {"C1–N5": 1.47, "N5–C6": 1.39, "C6–C7": 1.5, "C6–N11": 1.31, "N11–C12": 1.46}, "bader_charge_e": -1.14, "bader_charges_e": {"C1": 0.06, "N5": -1.04, "C6": 0.98, "C7": 0.02, "N11": -1.11, "C12": 0.32, "O16": -0.95}, "work_function_eV": {"clean": 5.3, "with_it": 3.86}, "d_band_centre_of_the_bonded_atoms_when_clean_eV": -1.46, "largest_move_of_a_slab_atom_Å": 0.13, "wavenumbers_cm-1": "1401i 48i 45 79 126 144 163 233 237 286 295 329 336 379 428 490 531 577 611 652 811 939 970 1000 1009 1073 1099 1112 1143 1212 1275 1350 1377 1395 1409 1417 1435 1446 1524 1633 2877 2906 2942 2946 2970 2985 3027 3063", "structure_Å": "C1 0.00 0.00 2.27; H2 0.93 -0.20 2.83; H3 -0.89 -0.18 2.90; H4 -0.03 -1.37 1.78; N5 -0.01 1.37 1.74; C6 0.00 2.44 2.63; C7 0.04 2.17 4.11; H8 0.51 3.00 4.65; H9 -0.99 2.05 4.50; H10 0.59 1.25 4.33; N11 -0.05 3.65 2.13; C12 -0.08 4.80 3.03; H13 0.91 4.98 3.48; H14 -0.83 4.67 3.83; H15 -0.35 5.70 2.45; O16 -0.02 -2.56 1.37; Ru(s) -0.03 -0.75 0.04; Ru(s) -1.34 1.53 0.02; Ru(s) 1.30 1.54 0.01; Ru(s) -0.03 3.90 0.05; Ru(s) -1.46 -3.20 0.07; Ru(s) 1.41 -3.20 0.07"}}, "run_times": ["a search for a fragment's poses with the learned potential PET-MAD (79 atoms): 188 s on 16 vCPUs (AMD EPYC).", "a search for a step's saddles with the learned potential PET-MAD (80 atoms): 1,460 s on 16 vCPUs (AMD EPYC).", "rev-vdW-DF2 search for a saddle and its ends in our DFT code, with the learned potential PET-MAD choosing the steps (80 atoms): 753 s on 16 vCPUs (AMD EPYC).", "rev-vdW-DF2 relaxation of a slab in our DFT code (64 atoms): 29 s on 16 vCPUs (AMD EPYC).", "rev-vdW-DF2 single point on a slab in our DFT code, with a search for lower electronic states, 3 runs (64 to 80 atoms): 18 to 319 s each on 16 vCPUs (AMD EPYC).", "r²SCAN+rVV10 single point on a slab in our DFT code, with a search for lower electronic states, 2 runs (64 to 80 atoms): 115 to 198 s each on 16 vCPUs (AMD EPYC).", "optB88-vdW single point on a slab in our DFT code, with a search for lower electronic states, 2 runs (64 to 80 atoms): 35 to 47 s each on 16 vCPUs (AMD EPYC).", "RPBE single point on a slab in our DFT code, with a search for lower electronic states, 2 runs (64 to 80 atoms): 31 to 43 s each on 16 vCPUs (AMD EPYC).", "searches for saddles and their ends with a learned potential, and not DFT (80 atoms): 23 s on one shared H100.", "rev-vdW-DF2 force constants of an adsorbate by finite differences in our DFT code, 3 runs (80 atoms): 397 to 732 s each on 16 vCPUs (AMD EPYC)."]}